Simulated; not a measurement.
{"material": "amorphous SiO₂/largely crystalline HfO₂ with an oxide layer of 75% Ti and 25% Eu", "family": "dipole layers between amorphous silica and largely crystalline hafnia", "design": {"dopant": "Eu", "codopant": "Ti", "share": 75}, "added_cations_1e14_per_cm2": {"Eu": 1.81, "Ti": 5.44}, "method": "Learned potentials made this structure. NEP89 quenched the two films, and PET-MAD relaxed them, and then, with every mass set to 25 u, melted the middle of the stack at 5000 K, held it at 3200 K for 4.5 ps, cooled it to 1400 K in 9 ps and then to 100 K, and relaxed it. r²SCAN in VASP at 420 eV (PAW, Γ point, dipole correction) then relaxed it for up to 12 steps, towards 0.12 eV/Å. Atoms tagged 0 stayed where the potentials put them, and those tagged 2 moved as one body. A threshold shift is the vacuum step of a blank, which is the same stack with a layer of HfO₂, less this stack's. The learned potential is poor for open 4f shells, so it melted Y in place of Eu, and only the DFT relaxation tells the two apart. There Eu is trivalent, with its 4f electrons held in the core, so their levels are left out of the gap. Our DFT code has no PAW file of Eu, Gd or Yb with 4f in the core, so VASP calculated these cells. The undoped ones are our DFT code's.", "check_against_measurements": "This method missed its check: for six elements, differences between mean shifts were 0.32 V off, where 0.25 was allowed and predicting no change gives 0.44. That supports a large change's direction, and not its size. The other quantities are unchecked. No measured shift was compared for Eu. Measured with Ti alone, in other stacks: about +0.25 V for 1 nm of its oxide (Maeng et al., Applied Physics Letters 96, 082905, 2010).", "limits": "There is no silicon channel, gate metal or fixed charge, and the layer was put at the interface by hand. The potentials have no explicit long-range electrostatics. PET-MAD's energies favour large dipoles more than r²SCAN's do, so it probably exaggerates differences between layers. The slab's free faces can set its gap. The melt's height is fixed by an assumed volume for each oxide, which the added thickness mostly repeats.", "note": "This is one small glass. Its step scatters from glass to glass by 0.6 to 1.2 V, depending on the layer, so only the mean of many is a prediction. A state's shares are of its weight inside VASP's PAW spheres, and another division would give other shares.", "zero_of_the_shifts": "The blank only adds HfO₂ to HfO₂, which should shift nothing, yet its vacuum step lies 0.26 ± 0.05 V from that of the stack with no layer, for an unknown cause. So the zero of these shifts is unsure by about that much, and those from the blank were mostly more negative than the measured ones. This layer's mean shift is negative from the blank and positive from the stack with no layer, so the calculation doesn't show which way it moves a threshold.", "threshold_shift_of_all_cells_V": {"mean": -0.197, "standard_error": 0.057, "cells": 125, "mean_from_the_stack_with_no_layer": 0.061}, "r2SCAN": {"vacuum_step_hafnia_less_silica_eV": -1.028, "slab_gap_eV": 2.686, "highest_filled_state_shares": {"O": 0.97, "Si": 0.0, "Hf": 0.01, "Ti": 0.02, "Eu": 0.0}, "lowest_empty_state_shares": {"O": 0.09, "Si": 0.0, "Hf": 0.05, "Ti": 0.85, "Eu": 0.0}, "threshold_shift_V": -0.472, "largest_force_left_eV_per_angstrom": 0.136, "dopants": {"Eu": {"effective_coordination_number": 5.1, "oxygen_bond_angstrom": 2.275, "share_of_its_oxygens_on_Si": 0.36, "share_of_its_oxygens_on_Hf": 0.45}, "Ti": {"effective_coordination_number": 4.92, "oxygen_bond_angstrom": 1.915, "share_of_its_oxygens_on_Si": 0.31, "share_of_its_oxygens_on_Hf": 0.72}}, "Si_O_Si_bridges": 40, "oxygens_on_one_Si": 16, "O_O_bonds": 0}, "structure_from_the_learned_potentials": {"cell_angstrom": [10.5, 10.5, 29.0], "elements": "O Si O O O O Si O O O Si O O O Si O O Si O Si O Si O O O Si O Si Si O Si Si O O O O Si O O O O O Si O O O O O Si Si Si Si O O O O O O O O Si O O Si Si Si O O Si O Si O O Hf O Hf Hf Hf Hf O Hf O Hf Hf O O Hf O Hf O Hf O Hf O O Hf O O O Hf O Hf O O O O O O O O O O Hf O O O O O O O O O O O Hf Hf Hf O Hf O O Hf O O O O Hf O Hf O Hf O O O O O Ti O O Ti Eu O Ti Ti O O O Eu O O O O O O Ti O Ti", "tags": "01010000100110100100010101110100001000111101111011010101101111101001001111221122122112121211222211111221222112212122211112221221111212111222212111111111111111111111111", "positions_angstrom": [[2.121, 7.28, 5.199], [6.021, 7.06, 9.287], [10.264, 1.556, 7.934], [6.119, 7.076, 18.168], [2.691, 8.242, 7.688], [8.355, 8.876, 6.753], [4.831, 10.38, 6.082], [0.05, 10.174, 5.973], [9.408, 4.756, 14.248], [6.27, 8.581, 8.321], [0.687, 0.964, 6.71], [0.233, 10.02, 16.236], [1.626, 2.622, 9.732], [10.127, 7.461, 5.57], [1.851, 7.732, 11.195], [0.096, 8.623, 7.986], [5.405, 4.219, 6.348], [7.534, 5.73, 11.374], [1.073, 3.748, 7.538], [0.381, 2.865, 8.693], [3.674, 9.359, 5.504], [9.46, 3.569, 11.145], [3.021, 3.514, 5.676], [5.094, 7.622, 10.476], [0.8, 4.905, 5.215], [4.542, 6.406, 12.219], [4.666, 0.171, 13.016], [3.064, 1.557, 18.307], [0.868, 6.426, 5.782], [7.435, 6.546, 9.934], [1.425, 3.586, 5.963], [3.498, 0.993, 8.305], [4.831, 1.484, 5.608], [4.603, 10.494, 7.675], [5.998, 5.688, 11.88], [6.742, 6.724, 6.591], [9.913, 8.779, 6.523], [4.023, 2.496, 7.907], [3.513, 0.926, 9.955], [7.956, 4.161, 11.244], [10.194, 10.28, 12.814], [5.344, 2.946, 13.896], [6.857, 8.356, 6.835], [4.031, 5.148, 13.197], [2.478, 9.186, 10.995], [9.704, 3.508, 9.546], [7.814, 5.296, 16.428], [1.055, 6.288, 7.401], [10.021, 5.616, 13.016], [4.082, 3.562, 13.058], [1.317, 7.613, 8.291], [0.268, 8.867, 13.399], [0.813, 2.128, 5.56], [1.694, 1.346, 11.987], [2.126, 0.716, 7.453], [6.643, 1.975, 17.989], [8.681, 6.377, 12.359], [6.137, 9.443, 5.839], [9.684, 2.157, 11.9], [1.334, 7.125, 9.792], [1.701, 5.964, 15.098], [0.364, 1.786, 14.341], [0.939, 6.114, 13.674], [5.452, 5.758, 6.962], [0.255, 1.288, 12.786], [3.242, 7.932, 6.17], [4.287, 6.706, 6.355], [0.475, 5.965, 16.2], [4.372, 2.923, 6.364], [5.309, 5.519, 8.568], [2.605, 2.058, 10.873], [0.498, 7.905, 12.085], [7.835, 2.001, 20.144], [4.962, 7.32, 15.239], [2.544, 3.42, 21.78], [4.294, 4.834, 22.266], [4.489, 5.79, 18.288], [7.795, 5.932, 18.466], [4.293, 10.081, 22.28], [6.048, 5.946, 21.986], [5.93, 8.536, 19.667], [9.542, 3.416, 21.784], [0.793, 4.831, 22.266], [2.48, 8.894, 19.553], [4.038, 7.41, 19.428], [2.543, 0.694, 21.984], [9.532, 8.561, 19.701], [4.292, 8.707, 23.751], [9.028, 8.734, 16.258], [7.79, 3.459, 23.739], [9.756, 1.357, 16.16], [2.521, 5.088, 18.343], [9.544, 2.165, 23.368], [2.543, 8.668, 21.796], [4.29, 3.462, 23.737], [0.795, 10.08, 22.28], [3.262, 2.519, 16.989], [8.388, 2.85, 15.801], [8.073, 0.07, 16.01], [0.78, 6.174, 18.255], [6.29, 9.887, 18.117], [7.796, 4.832, 22.269], [0.793, 6.266, 23.797], [9.419, 1.776, 18.214], [4.294, 1.023, 23.796], [6.041, 3.422, 21.782], [6.041, 8.669, 21.796], [7.835, 7.36, 19.938], [7.873, 4.536, 20.054], [0.794, 1.022, 23.798], [0.796, 3.46, 23.737], [2.818, 7.127, 15.374], [2.544, 7.413, 23.375], [0.674, 7.295, 19.859], [7.799, 6.266, 23.8], [9.543, 0.689, 21.988], [6.046, 0.694, 21.986], [9.672, 8.248, 14.44], [0.442, 3.035, 16.462], [4.308, 9.769, 20.195], [0.752, 9.835, 20.162], [9.545, 5.944, 21.982], [9.542, 8.665, 21.795], [4.294, 6.267, 23.795], [6.035, 3.013, 19.662], [7.792, 10.079, 22.282], [6.044, 2.17, 23.367], [1.762, 2.261, 19.093], [9.488, 3.259, 19.642], [2.763, 0.707, 15.345], [5.592, 1.093, 15.666], [2.544, 2.17, 23.365], [9.033, 9.753, 18.164], [2.542, 5.946, 21.981], [9.356, 7.305, 17.812], [6.876, 8.296, 15.705], [2.242, 9.318, 16.046], [7.794, 1.02, 23.801], [9.545, 7.412, 23.375], [0.794, 8.707, 23.751], [6.046, 7.415, 23.377], [1.667, 9.071, 14.153], [7.789, 8.706, 23.753], [7.697, 9.907, 20.205], [0.783, 4.446, 20.139], [3.727, 3.053, 11.508], [6.191, 9.965, 16.319], [2.782, 10.481, 18.05], [4.312, 4.57, 20.104], [2.026, 2.732, 15.547], [6.275, 3.364, 16.149], [4.206, 2.098, 19.365], [2.513, 3.748, 19.804], [4.28, 1.202, 14.361], [4.921, 7.622, 13.253], [0.003, 4.627, 11.809], [2.982, 2.639, 13.848], [4.44, 9.566, 11.24], [4.9, 5.612, 16.253], [9.639, 4.729, 18.183], [6.079, 4.459, 18.251], [4.431, 9.087, 16.02], [3.033, 6.715, 11.655], [1.85, 8.028, 17.717], [9.368, 4.462, 16.019], [2.347, 4.498, 15.305], [7.859, 0.687, 18.743]]}, "structure_after_r2SCAN": {"cell_angstrom": [10.5, 10.5, 29.0], "elements": "O Si O O O O Si O O O Si O O O Si O O Si O Si O Si O O O Si O Si Si O Si Si O O O O Si O O O O O Si O O O O O Si Si Si Si O O O O O O O O Si O O Si Si Si O O Si O Si O O Hf O Hf Hf Hf Hf O Hf O Hf Hf O O Hf O Hf O Hf O Hf O O Hf O O O Hf O Hf O O O O O O O O O O Hf O O O O O O O O O O O Hf Hf Hf O Hf O O Hf O O O O Hf O Hf O Hf O O O O O Ti O O Ti Eu O Ti Ti O O O Eu O O O O O O Ti O Ti", "tags": "01010000100110100100010101110100001000111101111011010101101111101001001111221122122112121211222211111221222112212122211112221221111212111222212111111111111111111111111", "positions_angstrom": [[2.121, 7.28, 5.199], [5.93, 7.089, 9.284], [10.264, 1.556, 7.934], [5.678, 6.998, 18.176], [2.691, 8.242, 7.688], [8.355, 8.876, 6.753], [4.831, 10.38, 6.082], [0.05, 10.174, 5.973], [9.109, 4.572, 14.289], [6.27, 8.581, 8.321], [0.687, 0.964, 6.71], [-0.151, 9.918, 16.278], [1.588, 2.629, 9.741], [10.127, 7.461, 5.57], [1.744, 7.69, 11.28], [0.096, 8.623, 7.986], [5.405, 4.219, 6.348], [7.285, 5.643, 11.371], [1.073, 3.748, 7.538], [0.381, 2.865, 8.693], [3.674, 9.359, 5.504], [9.263, 3.502, 11.093], [3.021, 3.514, 5.676], [4.938, 7.674, 10.376], [0.8, 4.905, 5.215], [4.307, 6.197, 12.397], [4.468, -0.111, 13.261], [2.625, 1.477, 18.321], [0.868, 6.426, 5.782], [7.302, 6.56, 10.008], [1.425, 3.586, 5.963], [3.498, 0.993, 8.305], [4.831, 1.484, 5.608], [4.603, 10.494, 7.675], [5.72, 5.582, 11.819], [6.742, 6.724, 6.591], [9.913, 8.779, 6.523], [4.023, 2.496, 7.907], [3.384, 0.855, 9.944], [7.749, 4.092, 11.131], [9.931, 10.173, 12.761], [5.075, 2.713, 13.971], [6.857, 8.356, 6.835], [3.801, 4.914, 13.288], [2.422, 9.131, 11.226], [9.664, 3.491, 9.524], [7.427, 5.205, 16.449], [1.055, 6.288, 7.401], [9.71, 5.474, 13.086], [3.839, 3.334, 13.131], [1.317, 7.613, 8.291], [-0.038, 8.754, 13.391], [0.813, 2.128, 5.56], [1.428, 1.256, 11.945], [2.126, 0.716, 7.453], [6.206, 1.895, 18.075], [8.383, 6.237, 12.44], [6.137, 9.443, 5.839], [9.432, 2.061, 11.822], [1.348, 7.174, 9.803], [1.337, 5.857, 15.164], [0.03, 1.679, 14.314], [0.574, 6.077, 13.747], [5.452, 5.758, 6.962], [-0.022, 1.187, 12.745], [3.242, 7.932, 6.17], [4.287, 6.706, 6.355], [0.105, 5.83, 16.262], [4.372, 2.923, 6.364], [5.309, 5.519, 8.568], [2.434, 1.925, 10.89], [0.32, 7.835, 12.068], [7.435, 1.94, 20.195], [4.648, 7.19, 15.402], [2.12, 3.344, 21.785], [3.871, 4.758, 22.271], [4.067, 5.698, 18.357], [7.375, 5.861, 18.47], [3.87, 10.005, 22.284], [5.625, 5.87, 21.991], [5.497, 8.454, 19.686], [9.119, 3.34, 21.789], [0.37, 4.756, 22.271], [2.062, 8.813, 19.586], [3.626, 7.338, 19.466], [2.12, 0.618, 21.988], [9.116, 8.482, 19.708], [3.869, 8.632, 23.756], [8.654, 8.63, 16.253], [7.366, 3.383, 23.744], [9.367, 1.236, 16.198], [2.111, 5.007, 18.379], [9.121, 2.09, 23.373], [2.12, 8.592, 21.801], [3.867, 3.386, 23.742], [0.371, 10.004, 22.284], [2.843, 2.406, 16.98], [8.012, 2.729, 15.856], [7.696, -0.038, 15.988], [0.357, 6.073, 18.312], [5.893, 9.8, 18.172], [7.372, 4.756, 22.274], [0.37, 6.19, 23.802], [8.991, 1.696, 18.234], [3.871, 0.947, 23.801], [5.617, 3.346, 21.787], [5.618, 8.593, 21.801], [7.41, 7.289, 19.919], [7.468, 4.466, 20.07], [0.371, 0.946, 23.803], [0.373, 3.384, 23.742], [2.469, 6.997, 15.474], [2.121, 7.337, 23.38], [0.227, 7.2, 19.897], [7.376, 6.19, 23.804], [9.12, 0.613, 21.993], [5.622, 0.618, 21.99], [9.306, 8.196, 14.418], [0.046, 2.896, 16.476], [3.892, 9.695, 20.209], [0.33, 9.747, 20.17], [9.122, 5.868, 21.986], [9.118, 8.59, 21.8], [3.87, 6.191, 23.8], [5.633, 2.954, 19.705], [7.369, 10.004, 22.286], [5.621, 2.094, 23.372], [1.307, 2.177, 19.078], [9.069, 3.181, 19.67], [2.35, 0.557, 15.398], [5.176, 0.993, 15.851], [2.121, 2.094, 23.37], [8.605, 9.658, 18.165], [2.119, 5.87, 21.986], [8.968, 7.214, 17.827], [6.538, 8.158, 15.804], [1.861, 9.186, 16.103], [7.371, 0.945, 23.806], [9.122, 7.336, 23.38], [0.371, 8.631, 23.756], [5.622, 7.339, 23.382], [1.312, 8.931, 14.234], [7.366, 8.63, 23.758], [7.298, 9.825, 20.232], [0.354, 4.372, 20.152], [3.582, 2.849, 11.575], [5.823, 9.853, 16.373], [2.369, 10.39, 18.101], [3.903, 4.506, 20.139], [1.616, 2.595, 15.519], [5.856, 3.289, 16.196], [3.735, 2.108, 19.382], [2.11, 3.657, 19.817], [3.925, 0.996, 14.492], [4.746, 7.361, 13.445], [-0.248, 4.53, 11.872], [2.688, 2.453, 13.88], [4.432, 9.581, 11.252], [4.484, 5.458, 16.336], [9.218, 4.629, 18.204], [5.68, 4.405, 18.325], [4.064, 8.98, 16.09], [2.876, 6.6, 11.745], [1.442, 7.925, 17.776], [9.001, 4.333, 16.076], [1.94, 4.364, 15.253], [7.45, 0.61, 18.788]]}, "run_times": ["melt and quench of 2 cells with the learned potential PET-MAD, 64 runs (167 atoms): 2,162 to 5,588 s each on 4 vCPUs (AMD EPYC, Intel Xeon).", "r²SCAN relaxation in VASP, 128 runs (167 atoms): 905 to 18,581 s each on 16 vCPUs (AMD EPYC, Intel Xeon).", "HSE06 single point in VASP, 4 runs (167 atoms): 1,545 to 2,309 s each on 16 vCPUs (AMD EPYC)."]}